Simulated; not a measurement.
{"formula": "Li4SnS4", "space_group": "Pnma", "property": "Bader charges", "method": {"name": "r²SCAN, with Bader's analysis of the density", "program": "our DFT code", "known_error": "In our tests on over 100 crystals, our DFT code's and VASP's mean charges of an element differed by 0.01 e in the median, and by about 0.3 e at most, in perchlorates, where our DFT code's match a calculation with all the electrons."}, "notes": ["Sites are numbered by element in the order of the structure's list, and are given only where an element's atoms differ by 0.05 e or more.", "A Bader charge is not an oxidation state: in a salt it's usually smaller, and in an alloy it also counts how the atoms share the space.", "Our own script averages the atoms' charges, and gives any maximum of the density on a bond between two like atoms of a non-metal or metalloid to those atoms.", "The values leave out spin–orbit coupling.", "The remaining notes are on the crystal's structure and ground state.", "The gap in r²SCAN is typically 20 to 30% too narrow, by our tests."], "caution": "The crystal's structure or ground state is in some doubt; see the notes after the results.", "values": {"mean_charges_e": {"Li": 0.89, "Sn": 1.6, "S": -1.29}, "charges_of_unlike_sites_e": {"S1": -1.34, "S2": -1.28, "S3": -1.27}, "mean_basin_volumes_Å3": {"Li": 3.8, "Sn": 18.2, "S": 36.3}}, "structure": {"cell": {"a": 14.254, "b": 7.89, "c": 6.349}, "sites": [["Li", "4a", 0, 0, 0], ["Li", "4c", 0.0911, 0.25, 0.3732], ["Li", "8d", 0.1775, 0.5041, 0.822], ["Sn", "4c", 0.4084, 0.25, 0.8578], ["S", "4c", 0.0692, 0.25, 0.7648], ["S", "4c", 0.418, 0.25, 0.2342], ["S", "8d", 0.1603, 0.0003, 0.2135]], "relaxed_in": "r²SCAN", "starting_structure": "a calculated one from the Materials Project"}, "ground_state": {"method": "r²SCAN", "program": "our DFT code", "energy_above_hull_meV_per_atom": 0, "magnetic_order": "none"}, "notes_on_the_results": {"notes": ["The remaining notes are on the crystal's structure and ground state.", "Learned potentials relaxed some other structures of this formula and put them higher, and DFT didn't calculate them, so one may still be lower."]}, "run_times": {"this_property": ["Our DFT code, r²SCAN single point with Bader charges (36 atoms, 60 k-points): 20 s on 16 vCPUs (AMD EPYC)."]}}